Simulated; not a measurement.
{"formula": "Cs4FeO3", "space_group": "P-1", "property": "lattice thermal conductivity", "of": {"temperature_K": 600}, "method": {"name": "the phonons' Boltzmann equation with three-phonon, four-phonon and isotope scattering but none by spins, and wave-like tunnelling between branches, on forces from r²SCAN+U+rVV10", "program": "The DFT code, phono3py 4.13 and FourPhonon 1.3, with our own scripts for the force constants", "known_error": "In our tests near 300 K, some in PBEsol, crystals that were too anharmonic for this method or had imaginary modes came out at 0.3 to 4 times the measured value."}, "notes": ["The crystal is taken as perfectly ordered, and any mixing of its elements on one kind of site, as in a solid solution, would usually lower the conductivity, and greatly if their masses differ widely.", "The forces are those of the antiferromagnetic state that was calculated, at 0 K. Heat that the spins carry is left out, and so is their scattering of phonons. That scattering would lower the lattice's part, above all where the spins are disordered. In our test at 300 K, MnF₂, MnO and MnTe, and NiO and Fe₂O₃ with a U, came out at 0.7 to 1.4 times their measured conductivities, but Cr₂O₃ at 3.4 times.", "An element's sites are numbered in the order in which the structure lists them.", "Wavevectors q are in the reciprocal axes of the conventional cell.", "The remaining notes are on the crystal's structure and ground state.", "In our tests on oxides, the gap in r²SCAN with a U missed measured ones by 0.5 eV on average, and was about as often too wide as too narrow.", "r²SCAN+U+rVV10 can choose the wrong magnetic order, or give one to a crystal that really has none."], "caution": "Some of these results are doubtful; see the notes after them.", "values": {"conductivity_W_per_m_K": null}, "structure": {"cell": {"a": 7.01, "b": 7.041, "c": 9.848, "alpha": 80.99, "beta": 71.12, "gamma": 64.21}, "sites": [["Cs", "2i", 0.0193, 0.2579, 0.4069], ["Cs", "2i", 0.207, 0.2025, 0.0099], ["Cs", "2i", 0.2661, 0.6498, 0.1477], ["Cs", "2i", 0.4442, 0.2134, 0.6191], ["Fe", "2i", 0.3136, 0.7965, 0.7638], ["O", "2i", 0.1309, 0.0193, 0.6666], ["O", "2i", 0.2664, 0.551, 0.8271], ["O", "2i", 0.4471, 0.1769, 0.206]], "relaxed_in": "r²SCAN+U+rVV10 (U = 2.5 eV on Fe)", "starting_structure": "a calculated one from the Materials Project"}, "ground_state": {"method": "r²SCAN+U+rVV10", "program": "dft", "energy_above_hull_meV_per_atom": 0, "magnetic_order": "antiferromagnetic"}, "notes_on_the_results": {"notes": ["The conductivity isn't settled, since in displacements as large as thermal motion's at 600 K the cubic forces are 39.6% of the harmonic ones, and we trust force constants of the lattice at rest only up to 30%. The fitted force constants give no imaginary phonon.", "Its phonons' widths are on average 17.6% of their frequencies, counting none as over 100%, where we trust this perturbation theory only up to 8%. Without four-phonon scattering, whose calculated rates are unsure once they are so high, the mean width would be 10.3%. The solution itself came to 0.44 W/(m K), as a mean over directions. That and the figures below may be far off, and count as no values. In our tests, crystals that were too anharmonic mostly came out at 0.4 to 0.9 times their measured conductivities, but CuI at 4 times. The force constants were fitted to the forces in 70 randomly displaced supercells, with Born charges found by perturbation theory with PBEsol+U, on the crystal as relaxed in that, with a U of 3.5 eV on Fe.", "By direction, the solution came to 0.46 W/(m K) along a, 0.45 along b and 0.39 along c, and its principal values are 0.34, 0.45 and 0.52. The lowest lies 24° from the normal to a and b.", "The heat capacity is 1.56 MJ/(m³ K). In displacements as large as classical thermal motion's, the cubic forces are 40% of the harmonic ones. The strongest bonds set that figure, which says little of a loosely held atom. Over all the modes, most of which carry little heat, the phonons' widths are on average 17.6% of their frequencies, and would be 10.3% without four-phonon scattering. Four-phonon collisions make 30% of the scattering of those that carry the heat.", "Half of the heat is carried by phonons below 24 cm⁻¹, and nine tenths below 88, in a spectrum that reaches 586 and whose widest gap runs from 281 to 515. Half is carried by free paths of over 3.8 nm, in modes that hold 0.76% of the heat capacity. Half is carried by phonons that are faster than 1.3 km/s, and half by those that live longer than 2.5 ps. These medians follow whichever modes still carry the heat, so more scattering can raise them.", "By frequency, in steps of 25 cm⁻¹ from zero, the shares of the heat are 54, 25, 9, 4, 1, 1, 1, 0 and 0%, with 5% above 225. By branch, counted from the lowest at each wavevector, the first 6 carry 18, 27, 21, 4, 3 and 3%, and the other 42 together 24%.", "These are the 8 modes with the largest shares of the heat on this mesh of 405 wavevectors, each with its number of equivalent wavevectors, its frequency, speed and lifetime, and their joint share: branch 3 at q = (1/9, 0, 0), ×2, 18 cm⁻¹, 3.0 km/s, 7.6 ps, 3.2%; branch 3 at q = (0, 0, 1/5), ×2, 20 cm⁻¹, 2.7 km/s, 7.1 ps, 3.0%; branch 3 at q = (0, 1/9, 0), ×2, 18 cm⁻¹, 3.0 km/s, 6.5 ps, 2.7%; branch 3 at q = (1/9, 1/9, 0), ×2, 18 cm⁻¹, 2.7 km/s, 6.9 ps, 2.4%; branch 2 at q = (1/9, 0, 0), ×2, 9 cm⁻¹, 1.7 km/s, 16 ps, 2.3%; branch 2 at q = (0, 0, 1/5), ×2, 10 cm⁻¹, 1.6 km/s, 14 ps, 2.2%; branch 2 at q = (0, 1/9, 0), ×2, 9 cm⁻¹, 1.6 km/s, 16 ps, 1.8%; branch 3 at q = (1/9, 0, 1/5), ×2, 25 cm⁻¹, 2.9 km/s, 3.8 ps, 1.8%. The modes nearest Γ also stand for the longer waves that the mesh misses, so their shares, and those of the lowest frequencies, depend on the mesh. The four-phonon rates are sampled at random, so the lifetime and share of a mode that is scattered mostly that way can be far off.", "It would be 22% higher without four-phonon scattering, the same with one isotope of each element, and the same by relaxation times, which treat every collision as resisting the flow. Tunnelling between modes gives 60% of it, or 0.26 W/(m K), which is left out of the shares of the heat above. Our own correction for the longest sound waves, which phono3py's mesh samples poorly, gives 6% of the conductivity. In grains of 100 nm, whose walls scatter every phonon, it is 0.42 W/(m K), or 95% as much. That includes 0.26 W/(m K) of tunnelling, which was calculated again with the walls' scattering added to the modes' widths. Of the heat in those grains, tunnelling aside, half is carried below 25 cm⁻¹ and nine tenths below 94, and the lowest three branches carry 63%. With tunnelling, the conductivity within such a grain is 0.45 W/(m K) along a, 0.44 along b and 0.38 along c. Tunnelling isn't calculated again for the mean values without four-phonon scattering and with one isotope of each element, but is held at 0.26 W/(m K).", "By the fitted force constants, the lowest optical mode at Γ is 34 cm⁻¹, with 89% of its kinetic energy on Cs (32% on Cs1 and 25% on Cs2); and the lowest mode of the waves that double the cell, at q = (0, 0, 1/2), is 19 cm⁻¹, with 81% of its kinetic energy on Cs (36% on Cs2 and 30% on Cs3) and 10% on Fe. Under 40 cm⁻¹ the fit can be off by tens of cm⁻¹, and can hide a weak instability. A mode can be low because its atoms are heavy, so these shares needn't show which atom is held most loosely.", "At 600 K its phonons are strongly damped. Heat then also shifts their frequencies, which is left out, and can change the value by a third or more.", "A separate calculation of its harmonic spectrum, by frozen waves, found no imaginary mode at its own wavevectors."]}, "run_times": {"this_property": ["Drawing of randomly displaced supercells: 3 s on 4 vCPUs (AMD EPYC).", "r²SCAN+U+rVV10 single point, 74 runs (spin-polarised): from 25 s (96 atoms, 1 k-point) to 3.7 min (160 atoms, 4 k-points) on 16 vCPUs (AMD EPYC), summing to 1.8 h.", "PBEsol+U single point, 3 runs (32 atoms, spin-polarised): from 14 s (12 k-points) to 28 s (60 k-points) on 16 vCPUs (AMD EPYC), summing to 56 s.", "PBEsol+U search for the lowest filling of the orbitals (32 atoms, 4 k-points, spin-polarised, light settings): 26 s on 4 vCPUs (AMD EPYC).", "PBEsol+U relaxation (32 atoms, 12 k-points, spin-polarised, 5 steps): 18 s on 16 vCPUs (AMD EPYC).", "PBEsol+U single point with band energies, 2 runs (32 atoms, 60 k-points, spin-polarised): 52 s (bands at 29 k-points) and 1.7 min (bands at 83 k-points) on 16 vCPUs (AMD EPYC).", "PBEsol+U DFPT permittivity and Born charges with their ground state (32 atoms, 24 k-points, further k-points of its own for the field's response, spin-polarised): 2.5 min on 16 vCPUs (AMD EPYC).", "phono3py and FourPhonon, phonon Boltzmann transport with three-phonon scattering and randomly sampled four-phonon processes, after a fit of force constants to given forces (16 atoms, 405 three-phonon q-points): 11 min on 16 vCPUs (AMD EPYC).", "Together these used 34 vCPU-hours."]}}